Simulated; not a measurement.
{"formula": "Cu2V3W(PO4)6", "space_group": "P1", "property": "electric field gradients and quadrupole couplings", "method": {"name": "r²SCAN+U (U = 1 eV on V and 3 eV on W)", "program": "dft", "known_error": "In our tests on 74 crystals, none a known magnet or with a U, 83 quadrupole couplings lay typically 10% from the measured ones, but small ones can be far off, and in four salts with nearly degenerate d orbitals Fe's Mössbauer splittings were mostly 1.6 to 3 times too large."}, "notes": ["The gradients are for atoms at rest. Vzz is the tensor's principal value of largest size. A coupling is the size of eQVzz/h, for the isotope's tabulated quadrupole moment Q (Stone, IAEA, INDC(NDS)-0833, 2021). A site's number counts its element's sites in the structure's order.", "Spin–orbit coupling is left out, which can move the gradients at and beside W. In our tests it moved some heavy elements' by next to nothing, and Bi's in Bi₂Se₃ by over half.", "We haven't compared a gradient at W with measurement, so the known error doesn't cover it.", "The gradients are those of the magnetic state, whose order, uneven filling of the orbitals or slight distortion can give a site a gradient or an asymmetry that the structure's symmetry forbids. Where it makes a site's atoms differ, the largest is given. An NQR line leaves out the hyperfine field of that order, which would split it.", "The remaining notes are on the crystal's structure and ground state.", "r²SCAN binds monovalent Cu in oxides too weakly against divalent Cu and the metal, by about 0.1 eV for each Cu atom in our test against measurement. So it makes Cu₂O unstable against CuO and Cu, though the real one is stable.", "The magnetic orders were compared without spin–orbit coupling, which is strong on W, and can change which is lowest.", "r²SCAN+U can choose the wrong magnetic order, or give one to a crystal that really has none.", "With a U, an order of the d orbitals can distort a crystal far more than it really does."], "caution": "Some of these results are doubtful; see the notes after them.", "structure": {"cell": {"a": 8.517, "b": 8.544, "c": 8.61, "alpha": 90.37, "beta": 119.41, "gamma": 119.29}, "sites": [["Cu", "1a", 0, 0, 0], ["Cu", "1a", 0.1486, 0.3899, 0.6996], ["V", "1a", 0.4402, 0.8159, 0.8224], ["V", "1a", 0.4539, 0.3119, 0.3328], ["V", "1a", 0.8658, 0.9567, 0.5499], ["W", "1a", 0.8791, 0.4744, 0.0606], ["P", "1a", 0.3614, 0.1474, 0.925], ["P", "1a", 0.3779, 0.6345, 0.1567], ["P", "1a", 0.6534, 0.1358, 0.6495], ["P", "1a", 0.6526, 0.6373, 0.7283], ["P", "1a", 0.9415, 0.1357, 0.2271], ["P", "1a", 0.9423, 0.6209, 0.4515], ["O", "1a", 0.1207, 0.6099, 0.6185], ["O", "1a", 0.1434, 0.1495, 0.2574], ["O", "1a", 0.1573, 0.6039, 0.1066], ["O", "1a", 0.1953, 0.168, 0.7566], ["O", "1a", 0.3055, 0.1234, 0.0734], ["O", "1a", 0.3599, 0.4508, 0.1773], ["O", "1a", 0.3654, 0.981, 0.8743], ["O", "1a", 0.3798, 0.6613, 0.9827], ["O", "1a", 0.4655, 0.6164, 0.7315], ["O", "1a", 0.5026, 0.1502, 0.4667], ["O", "1a", 0.5176, 0.9443, 0.6624], ["O", "1a", 0.5561, 0.7993, 0.3367], ["O", "1a", 0.5714, 0.4903, 0.5648], ["O", "1a", 0.589, 0.3341, 0.0087], ["O", "1a", 0.7277, 0.4298, 0.3711], ["O", "1a", 0.7582, 0.2989, 0.8211], ["O", "1a", 0.7624, 0.9743, 0.035], ["O", "1a", 0.8095, 0.8423, 0.7378], ["O", "1a", 0.8122, 0.6378, 0.924], ["O", "1a", 0.8471, 0.159, 0.6506], ["O", "1a", 0.9229, 0.1008, 0.3891], ["O", "1a", 0.9428, 0.7891, 0.5085], ["O", "1a", 0.9577, 0.3204, 0.2113], ["O", "1a", 0.9792, 0.6435, 0.2903]], "relaxed_in": "r²SCAN+U (U = 1 eV on V and 3 eV on W)", "starting_structure": "a calculated one from the Materials Project"}, "values": {"sites": {"Cu1": {"Vzz_1e21_V_per_m2": -7.54, "asymmetry": 0.21, "Vzz_axis": "at 88° to its shortest bond (to O)", "isotope": "63Cu", "quadrupole_coupling_size_MHz": 40.1, "highest_NQR_line_MHz": 20.2}, "Cu2": {"Vzz_1e21_V_per_m2": -9.12, "asymmetry": 0.29, "Vzz_axis": "at 89° to its shortest bond (to O)", "isotope": "63Cu", "quadrupole_coupling_size_MHz": 48.5, "highest_NQR_line_MHz": 24.6}, "V1": {"Vzz_1e21_V_per_m2": -7.31, "asymmetry": 0.31, "isotope": "51V", "quadrupole_coupling_size_MHz": 9.19, "highest_NQR_line_MHz": 1.95}, "V2": {"Vzz_1e21_V_per_m2": -4.25, "asymmetry": 0.47, "isotope": "51V", "quadrupole_coupling_size_MHz": 5.34, "highest_NQR_line_MHz": 1.12}, "V3": {"Vzz_1e21_V_per_m2": -7.27, "asymmetry": 0.62, "isotope": "51V", "quadrupole_coupling_size_MHz": 9.15, "highest_NQR_line_MHz": 1.88}, "W": {"Vzz_1e21_V_per_m2": 15.7, "asymmetry": 0.32}, "P1": {"Vzz_1e21_V_per_m2": 2.41, "asymmetry": 0.91}, "P2": {"Vzz_1e21_V_per_m2": 4.08, "asymmetry": 0.3}, "P3": {"Vzz_1e21_V_per_m2": 2.23, "asymmetry": 0.82}, "P4": {"Vzz_1e21_V_per_m2": -2.62, "asymmetry": 0.9}, "P5": {"Vzz_1e21_V_per_m2": -2.34, "asymmetry": 0.29}, "P6": {"Vzz_1e21_V_per_m2": 1.42, "asymmetry": 0.45}, "O1": {"Vzz_1e21_V_per_m2": 9.48, "asymmetry": 0.74, "isotope": "17O", "quadrupole_coupling_size_MHz": 5.87, "highest_NQR_line_MHz": 1.62}, "O2": {"Vzz_1e21_V_per_m2": 8.18, "asymmetry": 0.92, "isotope": "17O", "quadrupole_coupling_size_MHz": 5.07, "highest_NQR_line_MHz": 1.36}, "O3": {"Vzz_1e21_V_per_m2": 9.56, "asymmetry": 0.05, "isotope": "17O", "quadrupole_coupling_size_MHz": 5.92, "highest_NQR_line_MHz": 1.77}, "O4": {"Vzz_1e21_V_per_m2": 9.39, "asymmetry": 0.74, "isotope": "17O", "quadrupole_coupling_size_MHz": 5.81, "highest_NQR_line_MHz": 1.61}, "O5": {"Vzz_1e21_V_per_m2": 9.12, "asymmetry": 0.93, "isotope": "17O", "quadrupole_coupling_size_MHz": 5.65, "highest_NQR_line_MHz": 1.51}, "O6": {"Vzz_1e21_V_per_m2": 9.47, "asymmetry": 0.12, "isotope": "17O", "quadrupole_coupling_size_MHz": 5.86, "highest_NQR_line_MHz": 1.75}, "O7": {"Vzz_1e21_V_per_m2": 10.1, "asymmetry": 0.1, "isotope": "17O", "quadrupole_coupling_size_MHz": 6.25, "highest_NQR_line_MHz": 1.87}, "O8": {"Vzz_1e21_V_per_m2": 9.6, "asymmetry": 0.25, "isotope": "17O", "quadrupole_coupling_size_MHz": 5.94, "highest_NQR_line_MHz": 1.76}, "O9": {"Vzz_1e21_V_per_m2": 9.14, "asymmetry": 0.63, "isotope": "17O", "quadrupole_coupling_size_MHz": 5.66, "highest_NQR_line_MHz": 1.59}, "O10": {"Vzz_1e21_V_per_m2": 9.46, "asymmetry": 0.1, "isotope": "17O", "quadrupole_coupling_size_MHz": 5.86, "highest_NQR_line_MHz": 1.75}, "O11": {"Vzz_1e21_V_per_m2": 9.91, "asymmetry": 0.07, "isotope": "17O", "quadrupole_coupling_size_MHz": 6.13, "highest_NQR_line_MHz": 1.84}, "O12": {"Vzz_1e21_V_per_m2": 9.89, "asymmetry": 0.17, "isotope": "17O", "quadrupole_coupling_size_MHz": 6.12, "highest_NQR_line_MHz": 1.83}, "O13": {"Vzz_1e21_V_per_m2": 10.1, "asymmetry": 0.22, "isotope": "17O", "quadrupole_coupling_size_MHz": 6.26, "highest_NQR_line_MHz": 1.86}, "O14": {"Vzz_1e21_V_per_m2": 10.3, "asymmetry": 0.04, "isotope": "17O", "quadrupole_coupling_size_MHz": 6.38, "highest_NQR_line_MHz": 1.91}, "O15": {"Vzz_1e21_V_per_m2": 9.28, "asymmetry": 0.23, "isotope": "17O", "quadrupole_coupling_size_MHz": 5.74, "highest_NQR_line_MHz": 1.7}, "O16": {"Vzz_1e21_V_per_m2": 11.2, "asymmetry": 0.09, "isotope": "17O", "quadrupole_coupling_size_MHz": 6.9, "highest_NQR_line_MHz": 2.07}, "O17": {"Vzz_1e21_V_per_m2": -8.43, "asymmetry": 0.95, "isotope": "17O", "quadrupole_coupling_size_MHz": 5.22, "highest_NQR_line_MHz": 1.39}, "O18": {"Vzz_1e21_V_per_m2": -9.41, "asymmetry": 0.88, "isotope": "17O", "quadrupole_coupling_size_MHz": 5.83, "highest_NQR_line_MHz": 1.57}, "O19": {"Vzz_1e21_V_per_m2": 9.65, "asymmetry": 0.26, "isotope": "17O", "quadrupole_coupling_size_MHz": 5.97, "highest_NQR_line_MHz": 1.77}, "O20": {"Vzz_1e21_V_per_m2": 9.2, "asymmetry": 0.64, "isotope": "17O", "quadrupole_coupling_size_MHz": 5.7, "highest_NQR_line_MHz": 1.6}, "O21": {"Vzz_1e21_V_per_m2": 9.44, "asymmetry": 0.13, "isotope": "17O", "quadrupole_coupling_size_MHz": 5.85, "highest_NQR_line_MHz": 1.75}, "O22": {"Vzz_1e21_V_per_m2": 10.3, "asymmetry": 0.18, "isotope": "17O", "quadrupole_coupling_size_MHz": 6.36, "highest_NQR_line_MHz": 1.9}, "O23": {"Vzz_1e21_V_per_m2": 10.5, "asymmetry": 0.12, "isotope": "17O", "quadrupole_coupling_size_MHz": 6.52, "highest_NQR_line_MHz": 1.95}, "O24": {"Vzz_1e21_V_per_m2": 10.2, "asymmetry": 0.24, "isotope": "17O", "quadrupole_coupling_size_MHz": 6.3, "highest_NQR_line_MHz": 1.87}}}, "ground_state": {"method": "r²SCAN+U", "program": "dft", "energy_above_hull_meV_per_atom": 31, "magnetic_order": "ferrimagnetic", "kind_of_order_is_decided_in_this_method": false}, "notes_on_the_results": {"notes": ["By Löwdin's projections, Cu1's d orbitals hold 9.38 electrons, and dxy + dx²−y² − (dxz + dyz)/2 − dz² is −0.51, with z along the axis of Vzz; Cu2's d orbitals hold 9.54 electrons, and dxy + dx²−y² − (dxz + dyz)/2 − dz² is −0.39, with z along the axis of Vzz. These counts move charge from anions to cations, so they compare only between sites with like neighbours, and to about 0.03 electron. A positive imbalance makes Vzz more positive, but uneven p orbitals, which aren't counted, often outweigh it.", "At V1, V2, V3, W, P1, P2, P3, P4, P5, P6, O1, O2, O3, O4, O5, O6, O7, O8, O9, O10, O11, O12, O13, O14, O15, O16, O17, O18, O19, O20, O21, O22, O23 and O24, a coarser mesh of k-points may change the gradient by up to a quarter, or by 0.04 × 10²¹ V/m² where it is small.", "Where the asymmetry is near 1, Vzz's sign and axis say little.", "The remaining notes are on the crystal's structure and ground state.", "The crystal's relaxation moved far from the starting structure.", "The crystal's relaxation began in space group R3 with 36 atoms in the primitive cell, and didn't keep that symmetry.", "The magnetic order is undecided, since the lowest states are too close to rank with confidence.", "The electrons with a U may settle in several states, and this is the lowest that a search found in this cell.", "The ground state's Fermi level lies about 0.3 eV below a gap of about 0.8 eV, with 2 holes between them for every 36 atoms.", "The crystal comes out as a metal with its U, which suits insulators: a U favours moments, and an order of charges or orbitals that would open a gap can be missed."]}, "run_times": {"this_property": ["r²SCAN+U single point with electric field gradients, 2 runs (36 atoms, spin-polarised): 6.6 min (5×5×5 k-mesh) and 11 min (6×6×6 k-mesh) on 16 vCPUs (AMD EPYC).", "r²SCAN+U single point (36 atoms, 6×6×6 k-mesh, spin-polarised): 14 min on 16 vCPUs (AMD EPYC).", "Together these used 8.3 vCPU-hours."]}}